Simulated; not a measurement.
{"formula": "Cs2(O2)Br", "space_group": "C2/m", "property": "magnetic ground state among collinear orders", "method": {"name": "r²SCAN+rVV10", "program": "dft", "known_error": "On insulators without a U in our tests, it told rightly whether a magnet has a net moment or is an antiferromagnet in 124 of 135, missed measured ordered moments by 0.4 μB on average, and gave an order to 9 of 22 that really have none. Its competing phases and elements may have used any of our builds. Put on one zero, their energies agreed within 0.13 meV per atom in nine of ten, but about one magnetic run in fifty ended in another state."}, "notes": ["The moments are spins alone, and a site's is that within a sphere whose radius is about 0.4 of its atom's shortest bond.", "Where the moments lie on non-metals, the gap in r²SCAN+rVV10 can be far narrower than a hybrid functional's."], "caution": "Some of these results are doubtful; see the notes after them.", "structure": {"cell": {"a": 7.748, "b": 5.202, "c": 8.14, "beta": 96.81}, "sites": [["Cs", "4i", 0.3309, 0, 0.7258], ["Br", "2a", 0, 0, 0], ["O", "4h", 0, 0.1277, 0.5]], "relaxed_in": "r²SCAN+rVV10", "starting_structure": "a calculated one from the Alexandria database"}, "values": {"magnetic_order": "antiferromagnetic", "kind_of_order_is_decided_in_this_method": false, "net_moment_μB_per_formula_unit": 0.0, "site_moments_μB": {"O": [0.32, -0.32]}, "list_of_orders": [{"order": "the ground state's order (spins opposed in none of the O–O pairs at 3.87 Å, all at 4.08 Å and all at 8.14 Å)", "energy_meV_per_magnetic_atom": -0.3}, {"order": "spins opposed in none of the O–O pairs at 3.87 Å, all at 4.08 Å and none at 8.14 Å", "energy_meV_per_magnetic_atom": -0.3}, {"order": "spins opposed in all of the O–O pairs at 3.87 Å, half at 4.08 Å and all at 8.14 Å", "energy_meV_per_magnetic_atom": -0.3}, {"order": "spins opposed in all of the O–O pairs at 3.87 Å, half at 4.08 Å and none at 8.14 Å", "energy_meV_per_magnetic_atom": -0.3}, {"order": "parallel spins", "energy_meV_per_magnetic_atom": 0}]}, "ground_state": {"method": "r²SCAN+rVV10", "program": "dft", "energy_above_hull_meV_per_atom": 36}, "notes_on_the_results": {"notes": ["By their coarse meshes of k-points, the list's energies can be several meV off.", "The lowest orders that were compared lie within 1 meV per magnetic atom of each other, so in this method the crystal would order only below about 10 K, if at all, unless other pairs of spins couple more strongly.", "The magnetic order is undecided, since the lowest states are too close to rank with confidence. One of them has a net moment of 1.0 μB per formula unit, and the values are for another. Spins are parallel out to 3.87 Å, and opposed in all of the O–O pairs at 4.08 Å and in all at 4.67 Å.", "This is the lowest state found from seven collinear starts. The list's distances and energies, per O, are from rougher runs with fewer k-points, on the structure relaxed from parallel spins. With the full k-points, and relaxed only where that promised a gain, this state lies 0.3 meV per O below parallel spins. Relaxing this order promised next to no gain, so its structure is the one to which the parallel start relaxed. The gap depends on the order: in r²SCAN+rVV10 and on the same k-points, another state, with a net moment of 1.0 μB per formula unit, has a gap that is 0.23 eV narrower. The list leaves out further states, from 0.0 up."]}}